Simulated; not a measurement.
{"material": "amorphous SiO₂/largely crystalline HfO₂ with an oxide layer of 50% Al and 50% B", "family": "dipole layers between amorphous silica and largely crystalline hafnia", "design": {"dopant": "Al", "codopant": "B", "share": 50}, "added_cations_1e14_per_cm2": {"Al": 3.63, "B": 3.63}, "method": "Learned potentials made this structure. NEP89 quenched the two films, and PET-MAD relaxed them, and then, with every mass set to 25 u, melted the middle of the stack at 5000 K, held it at 3200 K for 4.5 ps, cooled it to 1400 K in 9 ps and then to 100 K, and relaxed it. r²SCAN at 500 eV (PAW, Γ point, dipole correction) then relaxed it for up to 12 steps, towards 0.12 eV/Å. Atoms tagged 0 stayed where the potentials put them, and those tagged 2 moved as one body. The undoped stacks' and crystalline oxides' values were calculated beforehand in the DFT code, with the same PAW files. A threshold shift is the vacuum step of a blank, which is the same stack with a layer of HfO₂, less this stack's.", "check_against_measurements": "This method missed its check: for six elements, differences between mean shifts were 0.32 V off, where 0.25 was allowed and predicting no change gives 0.44. That supports a large change's direction, and not its size. The other quantities are unchecked. Measured with Al alone, in other stacks: +40 mV for each 10¹⁴/cm² (Suarez-Segovia et al., IEEE Electron Device Letters), and +0.12 V for 0.56 nm of its oxide (Zheng et al., IEEE Transactions on Electron Devices, 2022). No measured shift was compared for B.", "limits": "There is no silicon channel, gate metal or fixed charge, and the layer was put at the interface by hand. The potentials have no explicit long-range electrostatics. PET-MAD's energies favour large dipoles more than r²SCAN's do, so it probably exaggerates differences between layers. The slab's free faces can set its gap. The melt's height is fixed by an assumed volume for each oxide, which the added thickness mostly repeats.", "note": "This is one small glass. Its step scatters from glass to glass by 0.6 to 1.2 V, depending on the layer, so only the mean of many is a prediction. A state's shares are as the DFT code divides it among the atoms, and another division would give other shares.", "zero_of_the_shifts": "The blank only adds HfO₂ to HfO₂, which should shift nothing, yet its vacuum step lies 0.26 ± 0.05 V from that of the stack with no layer, for an unknown cause. So the zero of these shifts is unsure by about that much, and those from the blank were mostly more negative than the measured ones.", "threshold_shift_of_all_cells_V": {"mean": 0.003, "standard_error": 0.094, "cells": 128, "mean_from_the_stack_with_no_layer": 0.268}, "r2SCAN": {"vacuum_step_hafnia_less_silica_eV": -1.604, "slab_gap_eV": 4.286, "highest_filled_state_shares": {"O": 0.95, "Si": 0.03, "Hf": 0.02, "Al": 0.0, "B": 0.0}, "lowest_empty_state_shares": {"O": 0.4, "Si": 0.0, "Hf": 0.59, "Al": 0.0, "B": 0.0}, "threshold_shift_V": -0.225, "largest_force_left_eV_per_angstrom": 1.283, "dopants": {"Al": {"effective_coordination_number": 4.32, "oxygen_bond_angstrom": 1.815, "share_of_its_oxygens_on_Si": 0.28, "share_of_its_oxygens_on_Hf": 0.78}, "B": {"effective_coordination_number": 2.97, "oxygen_bond_angstrom": 1.36, "share_of_its_oxygens_on_Si": 0.3, "share_of_its_oxygens_on_Hf": 0.5}}, "Si_O_Si_bridges": 44, "oxygens_on_one_Si": 9, "O_O_bonds": 0}, "structure_from_the_learned_potentials": {"cell_angstrom": [10.5, 10.5, 28.0], "elements": "O O Si O O Si O O O O Si Si O Si O O Si Si Si O Si O O O Si Si O O O O Si Si O O O O Si O O O O O Si O Si Si O Si O O O O Si O O O O O O O O Si O Si Si Si O O Si O O O O O Hf O O O O O O Hf Hf Hf Hf O Hf Hf O O O O O O O Hf O Hf O O O O O O Hf O Hf Hf O O Hf O Hf O O O O O Hf Hf Hf O O Hf O O O Hf O O O Hf Hf O O Hf O O O O Hf Hf O O O Al B O O Al O O O O O O O B B Al Al O B O", "tags": "10011100110111100111001010010100011010000001010000110001011001111111010121122121211112211111222221211221122211222122111111112222111221221211222211111111111111111111", "positions_angstrom": [[10.44, 8.19, 9.755], [4.109, 6.675, 7.133], [1.584, 4.051, 7.656], [6.414, 9.389, 11.79], [8.4, 6.196, 9.762], [1.909, 5.452, 10.451], [2.352, 7.379, 5.38], [8.678, 5.124, 7.273], [2.757, 1.804, 9.946], [9.007, 3.469, 9.399], [1.629, 8.667, 6.1], [9.589, 7.042, 10.561], [1.385, 2.731, 15.106], [1.52, 8.357, 9.296], [3.936, 10.113, 12.49], [1.655, 8.47, 7.727], [7.398, 9.168, 8.189], [4.492, 6.587, 11.535], [7.952, 9.26, 11.275], [6.915, 5.789, 13.527], [3.836, 0.393, 5.958], [2.869, 3.189, 7.188], [4.684, 6.445, 13.149], [0.127, 3.354, 7.492], [5.977, 5.745, 17.284], [7.943, 5.652, 5.909], [7.91, 9.407, 5.089], [9.019, 10.221, 12.002], [6.96, 10.434, 7.269], [3.408, 5.466, 11.149], [5.672, 6.67, 7.553], [6.789, 10.482, 5.648], [5.194, 10.15, 5.408], [2.154, 6.958, 9.734], [4.123, 8.102, 11.119], [5.534, 3.272, 6.314], [9.59, 1.223, 12.008], [0.074, 8.82, 5.612], [6.182, 8.06, 8.249], [6.534, 6.389, 6.222], [7.602, 4.289, 5.037], [2.514, 9.981, 5.706], [3.943, 3.288, 5.959], [4.738, 10.461, 9.983], [9.007, 8.393, 5.815], [4.859, 9.525, 11.309], [3.984, 0.674, 7.564], [2.973, 6.073, 6.127], [8.116, 2.613, 6.94], [3.692, 1.853, 5.204], [8.294, 2.048, 11.518], [1.775, 4.488, 9.171], [9.042, 3.619, 7.788], [3.614, 4.779, 5.305], [7.008, 1.477, 5.004], [5.962, 6.494, 10.867], [8.846, 6.849, 5.262], [0.353, 6.118, 11.234], [6.96, 4.158, 10.667], [8.65, 8.45, 7.414], [5.913, 5.393, 8.521], [3.388, 0.454, 9.185], [0.338, 1.504, 10.995], [8.44, 3.549, 10.94], [1.764, 2.304, 11.193], [6.844, 5.575, 9.906], [8.643, 7.82, 11.626], [4.601, 2.991, 15.422], [7.038, 2.917, 5.774], [7.855, 9.556, 9.674], [1.665, 5.462, 6.878], [2.276, 9.793, 9.622], [0.442, 6.061, 22.99], [6.946, 2.68, 18.563], [10.348, 4.147, 18.731], [8.083, 7.802, 20.981], [5.362, 0.807, 21.176], [10.204, 1.526, 13.494], [8.127, 2.55, 22.935], [3.577, 0.918, 17.231], [0.437, 2.561, 22.995], [2.626, 9.744, 16.326], [10.039, 9.547, 16.801], [1.193, 6.693, 16.774], [8.231, 4.948, 14.703], [0.435, 9.564, 22.996], [6.835, 4.301, 22.562], [8.383, 7.529, 18.809], [8.819, 1.0, 16.93], [5.987, 7.684, 14.657], [3.914, 6.234, 19.363], [5.031, 4.436, 17.726], [8.083, 4.299, 20.977], [8.127, 9.547, 22.941], [5.362, 4.306, 21.172], [1.585, 7.812, 22.567], [0.112, 0.809, 21.179], [2.506, 1.004, 18.91], [2.833, 7.818, 20.98], [9.0, 9.551, 19.019], [1.06, 8.463, 15.73], [8.083, 0.798, 20.983], [5.362, 7.81, 21.174], [1.612, 2.932, 18.698], [3.092, 4.497, 18.674], [0.11, 7.811, 21.18], [4.247, 2.557, 21.462], [6.833, 7.802, 22.566], [1.411, 3.926, 11.412], [10.037, 5.56, 14.331], [1.583, 0.811, 22.57], [8.132, 6.046, 22.936], [9.498, 2.556, 21.464], [9.524, 2.427, 19.391], [5.686, 2.555, 22.99], [2.878, 9.563, 22.94], [4.378, 8.925, 15.887], [3.747, 9.584, 19.386], [5.345, 2.258, 17.589], [8.042, 1.09, 18.924], [2.785, 4.057, 14.849], [6.418, 0.28, 17.958], [4.076, 2.543, 19.232], [9.866, 2.286, 15.652], [2.834, 4.31, 20.976], [2.883, 6.062, 22.931], [2.88, 2.565, 22.938], [9.5, 6.056, 21.464], [1.244, 10.275, 17.969], [2.494, 7.889, 17.64], [2.536, 5.055, 16.517], [9.496, 9.558, 21.467], [6.832, 0.802, 22.567], [1.319, 5.585, 18.596], [5.69, 6.055, 22.986], [4.25, 6.058, 21.458], [9.315, 5.89, 19.382], [0.112, 4.306, 21.178], [4.899, 6.687, 16.487], [6.641, 6.744, 18.402], [1.588, 4.309, 22.565], [4.246, 9.559, 21.465], [5.685, 9.555, 22.993], [2.833, 0.816, 20.983], [0.523, 0.418, 15.555], [0.306, 4.999, 12.76], [5.08, 7.79, 15.68], [2.327, 1.866, 12.662], [1.928, 5.153, 13.586], [1.403, 1.225, 14.067], [7.223, 5.265, 16.387], [9.948, 3.91, 16.848], [9.246, 4.324, 12.113], [9.921, 7.505, 17.428], [4.93, 1.33, 13.711], [2.884, 0.261, 14.493], [6.199, 1.36, 15.712], [5.247, 1.913, 14.883], [3.895, 0.452, 13.518], [7.212, 0.075, 16.398], [3.273, 7.897, 19.199], [8.325, 2.999, 14.732], [5.905, 6.632, 13.766], [8.172, 9.178, 16.147]]}, "structure_after_r2SCAN": {"cell_angstrom": [10.5, 10.5, 28.0], "elements": "O O Si O O Si O O O O Si Si O Si O O Si Si Si O Si O O O Si Si O O O O Si Si O O O O Si O O O O O Si O Si Si O Si O O O O Si O O O O O O O O Si O Si Si Si O O Si O O O O O Hf O O O O O O Hf Hf Hf Hf O Hf Hf O O O O O O O Hf O Hf O O O O O O Hf O Hf Hf O O Hf O Hf O O O O O Hf Hf Hf O O Hf O O O Hf O O O Hf Hf O O Hf O O O O Hf Hf O O O Al B O O Al O O O O O O O B B Al Al O B O", "tags": "10011100110111100111001010010100011010000001010000110001011001111111010121122121211112211111222221211221122211222122111111112222111221221211222211111111111111111111", "positions_angstrom": [[10.428, 8.222, 9.781], [4.109, 6.675, 7.133], [1.584, 4.051, 7.656], [6.33, 9.344, 11.767], [8.402, 6.212, 9.736], [1.88, 5.426, 10.452], [2.352, 7.379, 5.38], [8.678, 5.124, 7.273], [2.752, 1.799, 9.972], [9.045, 3.528, 9.396], [1.629, 8.667, 6.1], [9.572, 7.057, 10.55], [1.153, 2.338, 15.166], [1.511, 8.358, 9.296], [3.71, 9.843, 12.326], [1.655, 8.47, 7.727], [7.398, 9.168, 8.189], [4.5, 6.58, 11.442], [7.88, 9.229, 11.276], [6.871, 5.668, 13.548], [3.836, 0.393, 5.958], [2.869, 3.189, 7.188], [4.725, 6.612, 13.041], [0.127, 3.354, 7.492], [5.808, 5.609, 17.173], [7.943, 5.652, 5.909], [7.91, 9.407, 5.089], [8.928, 10.215, 12.0], [6.96, 10.434, 7.269], [3.366, 5.466, 11.176], [5.672, 6.67, 7.553], [6.789, 10.482, 5.648], [5.194, 10.15, 5.408], [2.084, 6.934, 9.732], [4.179, 8.022, 10.806], [5.534, 3.272, 6.314], [9.515, 1.206, 11.857], [0.074, 8.82, 5.612], [6.182, 8.06, 8.249], [6.534, 6.389, 6.222], [7.602, 4.289, 5.037], [2.514, 9.981, 5.706], [3.943, 3.288, 5.959], [4.738, 10.494, 9.959], [9.007, 8.393, 5.815], [4.8, 9.45, 11.192], [3.984, 0.674, 7.564], [2.973, 6.073, 6.127], [8.116, 2.613, 6.94], [3.692, 1.853, 5.204], [8.234, 2.013, 11.332], [1.815, 4.47, 9.162], [9.042, 3.619, 7.788], [3.614, 4.779, 5.305], [7.008, 1.477, 5.004], [6.0, 6.45, 10.882], [8.846, 6.849, 5.262], [0.3, 6.093, 11.236], [6.942, 4.142, 10.602], [8.65, 8.45, 7.414], [5.913, 5.393, 8.521], [3.379, 0.468, 9.175], [0.319, 1.43, 10.895], [8.404, 3.549, 10.903], [1.707, 2.28, 11.178], [6.857, 5.572, 9.881], [8.607, 7.803, 11.629], [4.481, 2.699, 15.206], [7.038, 2.917, 5.774], [7.832, 9.544, 9.68], [1.665, 5.462, 6.878], [2.273, 9.798, 9.613], [0.165, 5.895, 22.577], [6.945, 2.556, 17.937], [10.027, 4.028, 18.293], [7.806, 7.636, 20.568], [5.085, 0.641, 20.763], [10.086, 1.688, 13.288], [7.85, 2.384, 22.522], [3.382, 0.706, 16.896], [0.16, 2.395, 22.582], [2.728, 9.358, 16.268], [9.871, 9.33, 16.502], [0.949, 6.433, 16.101], [8.185, 4.802, 14.757], [0.158, 9.398, 22.583], [6.558, 4.136, 22.15], [8.128, 7.449, 18.353], [8.462, 0.513, 16.543], [6.136, 7.72, 14.5], [3.611, 6.015, 18.988], [4.868, 4.288, 17.456], [7.806, 4.133, 20.564], [7.85, 9.381, 22.528], [5.085, 4.141, 20.76], [1.308, 7.646, 22.154], [-0.165, 0.643, 20.766], [2.234, 0.914, 18.509], [2.555, 7.652, 20.567], [8.938, 9.394, 18.814], [1.085, 8.313, 15.386], [7.805, 0.632, 20.57], [5.085, 7.644, 20.762], [1.353, 2.764, 18.302], [2.811, 4.328, 18.23], [-0.167, 7.645, 20.767], [3.97, 2.391, 21.049], [6.556, 7.636, 22.153], [1.349, 3.895, 11.362], [10.004, 5.66, 14.386], [1.306, 0.646, 22.157], [7.855, 5.88, 22.523], [9.221, 2.39, 21.051], [9.322, 2.257, 18.985], [5.409, 2.389, 22.577], [2.601, 9.397, 22.527], [4.884, 8.96, 16.026], [3.378, 9.36, 18.877], [5.203, 2.124, 17.312], [7.875, 0.87, 18.498], [2.576, 3.556, 14.631], [6.036, 0.178, 18.045], [3.824, 2.368, 18.849], [9.43, 1.933, 15.336], [2.556, 4.144, 20.564], [2.606, 5.896, 22.518], [2.603, 2.399, 22.526], [9.223, 5.89, 21.051], [1.058, 10.081, 17.468], [2.447, 7.527, 17.161], [2.498, 4.73, 16.196], [9.219, 9.392, 21.054], [6.554, 0.636, 22.154], [1.029, 5.389, 18.002], [5.412, 5.889, 22.574], [3.973, 5.892, 21.045], [9.082, 5.733, 18.933], [-0.165, 4.14, 20.766], [4.919, 6.614, 16.2], [6.325, 6.546, 18.382], [1.31, 4.143, 22.152], [3.968, 9.393, 21.052], [5.408, 9.389, 22.58], [2.556, 0.65, 20.57], [-0.054, 0.063, 15.0], [0.192, 4.968, 12.743], [5.324, 7.727, 15.584], [2.202, 1.868, 12.712], [1.739, 4.928, 13.611], [1.177, 0.964, 13.986], [7.17, 5.234, 16.363], [9.576, 3.718, 16.409], [9.176, 4.285, 12.127], [9.822, 7.321, 16.965], [4.75, 0.97, 13.571], [2.677, -0.071, 14.359], [5.979, 0.999, 15.587], [5.097, 1.57, 14.732], [3.692, 0.129, 13.403], [6.358, -0.631, 16.471], [2.993, 7.647, 18.814], [7.974, 2.867, 14.464], [5.94, 6.617, 13.661], [7.618, 8.641, 16.616]]}, "run_times": ["melt and quench of 2 cells with the learned potential PET-MAD, 64 runs (164 atoms): 2,103 to 6,297 s each on 4 vCPUs (AMD EPYC, Intel Xeon).", "r²SCAN relaxation, 128 runs (164 atoms): 118 to 925 s each on 16 vCPUs (AMD EPYC, Intel Xeon).", "HSE06 single point, 4 runs (164 atoms): 369 to 558 s each on 16 vCPUs (AMD EPYC)."]}